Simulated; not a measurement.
{"step": "cyclo[CCHCHCHCH]* → cyclo[CCCHCHCH]* + H*", "face": "C49-TiSi₂(021)", "about": "Part of a network of reactions for the thermal atomic layer deposition of TiSi2 on itself. The slab was cut from the crystal at rev-vdW-DF2's lattice (a = 3.537, b = 13.585, c = 3.572 Å), and is 8.6 Å thick, with its lowest 56% of atoms held and Si outermost. In rev-vdW-DF2 it had the lowest surface energy, by only 0.1%, of 34 endings of 9 low-index faces that aren't polar, each in its smallest cell, at chemical potentials midway between those of the film's equilibria with its two neighbouring solids. In rev-vdW-DF2's tests of this slab with Cl, CO and an adatom, a finer k-mesh than the energies' moved an energy of adsorption by up to 0.010 eV (0.7%), a wider cell (where the site was the same) by 0.01 eV (0.8%), and more held layers by 0.04 eV (3.3%), where the percentages are of those energies' mean size. By rev-vdW-DF2's static energies this ending would take up more Si even at the film's Si-poor limit, so a lone fragment here binds to a face that would probably be partly covered. The solid TiSi2 of a cycle's reactions is the usual form, against which this one's static energy is -0.015 eV an atom in rev-vdW-DF2. The film is taken to be this form of the crystal, though it may grow in another, or be amorphous.", "method": "Plane-wave PAW DFT in our DFT code. rev-vdW-DF2 made the structures and vibrations, from starts that learned potentials proposed, and r²SCAN+rVV10, optB88-vdW and RPBE are single points on those structures. optB88-vdW is close kin to rev-vdW-DF2, so their agreement shows little, and RPBE has no dispersion, so it binds large fragments too weakly. A star marks what is adsorbed. Each fragment is alone in its cell on a clean face, where a film that grows is crowded and rough. Energies are electronic, with no zero-point energy unless they say so. The slab is Ti30Si60, with its lowest 50 atoms held, in a cell of 1.36 nm² by 25 Å, with a dipole correction. Its k-mesh is 2×2 shifted for structures and 3×3 for energies, which are extrapolated from a Gaussian smearing of 0.2 eV. Each energy had a search for lower electronic states. rev-vdW-DF2's also tested for a magnet, and the other methods have spin only where it found one. Wavenumbers are with the slab held still, so by the reduced mass the stretch of a bond to one of its atoms is too low, by up to about half where that atom is much the lighter. Reactants and products are each at their lowest found, and apart, from runs that aren't among those timed here. Atoms count as bonded within 1.22 times the sum of their covalent radii plus 0.1 Å, and hollows of different stacking aren't told apart.", "search": "The learned potential PET-MAD began 18 scans and 40 guesses with the bonds half made, and refined the lowest, which it also tried at 24 other places. Another learned potential climbed from 32 copies of the lowest tops. DFT tried 1 of the lowest paths, and a lower one may exist. Moves between sites and conformers are taken to be faster than the step. One calculator jumped between all these structures, which is the likely cause of any warning on its trajectory's energy.", "known_errors": ["Against 15 barriers of small molecules on Ru, Rh, Ir and NiAl, derived from measurements (three are those of functionals that match molecular beams, one of them RPBE), the mean absolute error was 0.41 eV (46% of the mean size) in rev-vdW-DF2, 0.50 (55%) in r²SCAN+rVV10, 0.35 (39%) in optB88-vdW and 0.16 (18%) in RPBE. On average rev-vdW-DF2 put the 7 from the gas 0.56 eV (77%) too low, the 5 splittings on the surface 0.29 eV (31%) too low and the 3 recombinations 0.28 eV (22%) too high. In rev-vdW-DF2, 29 differences between them of over 0.2 eV (0.87 on average) were 58% off, and 86% had the right sign. So rev-vdW-DF2 missed our pass mark (0.2 eV and 25%, with differences under 50% off and 85% right in sign). RPBE met it. Trends between faces are barely tested. No measured case had a halogen, a precursor or a large ligand, or was on Mo or a silicide.", "A random 162 steps were searched again on PET-MAD alone, about three times as hard and from another seed. In rev-vdW-DF2 its top was over 0.1 eV lower (about 14% of a typical barrier) in 24, and that much higher in 11. Only 10 of the lower ones were converged saddles that lead to the products, and those were at most 0.5 eV lower.", "As a test of the program alone, VASP made r²SCAN+rVV10 single points on the same structures for 1099 steps of smaller fragments without spin. Its barriers differed from our DFT code's by a mean 0.004 eV (0.6% of their mean size), and by at most 0.03."], "outcome": "The top is a saddle that was converged on DFT's forces, with a negative curvature along its mode. DFT relaxations from its two sides gave the structures before and after it. Those could stop at 0.05 eV/Å, so either may be a shelf and no true minimum.", "top_above_the_reactants_eV": {"rev-vdW-DF2": 0.26, "r²SCAN+rVV10": 0.28, "optB88-vdW": 0.26, "RPBE": 0.07, "range": "0.21 eV, 97% of their mean size (0.02 eV without RPBE)"}, "reaction_energy_eV": {"rev-vdW-DF2": -0.4, "r²SCAN+rVV10": -0.45, "optB88-vdW": -0.4, "RPBE": -0.39, "range": "0.06 eV, 15% of their mean size (0.05 eV without RPBE)", "signs": "agree"}, "rates": {"about": "By transition-state theory, at kT/h over the highest in free energy of the top and the two sides, with no tunnelling, diffusion or count of equivalent paths. Where two fragments meet, a constant is per site, and is to be multiplied by both coverages. The adsorbate's atoms vibrate harmonically on a rigid slab, with imaginary modes and those under 50 cm⁻¹ raised to that, which understates the entropy of what is loosely bound.", "°C": [200, 300, 400], "forward": {"rev-vdW-DF2_zero_point_change_to_the_top_eV": -0.1, "rev-vdW-DF2_prefactor_over_the_top_at_300_°C_per_s": "1.0e+13", "log10_rate_constant_per_s": {"rev-vdW-DF2": [11.3, 11.6, 11.8], "r²SCAN+rVV10": [11.0, 11.4, 11.7], "optB88-vdW": [11.3, 11.6, 11.8], "RPBE": [13.0, 13.1, 13.1], "range": [2.0, 1.7, 1.4], "range_without_RPBE": [0.3, 0.2, 0.1]}}, "backward": {"rev-vdW-DF2_zero_point_change_to_the_top_eV": -0.05, "rev-vdW-DF2_prefactor_over_the_top_at_300_°C_per_s": "1.9e+13", "log10_rate_constant_per_s": {"rev-vdW-DF2": [6.7, 7.9, 8.8], "r²SCAN+rVV10": [6.0, 7.3, 8.2], "optB88-vdW": [6.8, 7.9, 8.8], "RPBE": [8.6, 9.5, 10.1], "range": [2.6, 2.2, 1.9], "range_without_RPBE": [0.8, 0.6, 0.6]}}}, "in_rev-vdW-DF2": {"apart": {"cyclo[CCHCHCHCH]*": "C to 1 Si and 2 Ti; C to 1 Ti (×2); C to 1 Si (×2)", "cyclo[CCCHCHCH]*": "C to 1 Si and 1 Ti (×2); C to 1 Ti (×2); C to 1 Si", "H*": "H to 1 Si"}, "along_the_path": {"before": {"eV_against_the_top_on_the_structures_mesh": -0.22, "parting_C2–H3_Å": 1.16, "bonded": "C to 1 Si and 1 Ti; C to 1 Si and 2 Ti; H to 1 Ti; C to 1 Si"}, "top": {"eV_against_the_top_on_the_structures_mesh": 0.0, "parting_C2–H3_Å": 1.54, "bonded": "C to 1 Si and 1 Ti; C to 1 Si and 2 Ti; H to 1 Si and 1 Ti; C to 1 Si"}, "after": {"eV_against_the_top_on_the_structures_mesh": -0.26, "parting_C2–H3_Å": 2.45, "bonded": "C to 1 Si and 1 Ti; C to 1 Si and 2 Ti; H to 1 Si; C to 1 Si"}}, "at_the_top": {"bonds_to_the_slab_Å": {"C1–Si(s)": [1.91], "C1–Ti(s)": [2.27], "C2–Si(s)": [2.13], "C2–Ti(s)": [2.31, 2.46], "H3–Si(s)": [1.78], "H3–Ti(s)": [1.94], "C4–Si(s)": [2.03]}, "own_bonds_Å": {"C1–C2": 1.48, "C2–C4": 1.51, "C4–H5": 1.09, "C4–C6": 1.44, "C6–H7": 1.09, "C1–C8": 1.44, "C6–C8": 1.38, "C8–H9": 1.09}, "bader_charge_e": -2.01, "bader_charges_e": {"C1": -0.84, "C2": -0.63, "H3": -0.21, "C4": -0.43, "H5": 0.07, "C6": -0.03, "H7": 0.05, "C8": -0.03, "H9": 0.05}, "work_function_eV": {"clean": 4.95, "with_it": 4.51}, "d_band_centre_of_the_bonded_atoms_when_clean_eV": 1.01, "largest_move_of_a_slab_atom_Å": 0.22, "wavenumbers_cm-1": "903i 115 185 259 267 286 362 585 600 735 774 790 832 899 931 936 1017 1060 1090 1137 1209 1235 1351 1435 3048 3104 3126", "structure_Å": "C1 0.00 0.00 0.79; C2 1.45 -0.15 0.59; H3 1.68 -1.66 0.44; C4 2.10 0.52 1.78; H5 3.03 0.12 2.21; C6 1.03 1.03 2.61; H7 1.18 1.55 3.55; C8 -0.18 0.74 2.02; H9 -1.16 1.02 2.42; Ti(s) 0.30 1.18 -1.13; Si(s) -1.32 -0.81 -0.32; Ti(s) 2.82 -1.09 -1.02; Si(s) 2.74 1.47 0.10; Si(s) 1.19 -3.15 -0.42"}}, "run_times": ["a search for a fragment's poses with the learned potential PET-MAD (99 atoms): 687 s on 16 vCPUs (AMD EPYC).", "a search for a step's saddles with the learned potential PET-MAD (99 atoms): 1,249 s on 16 vCPUs (Intel Xeon).", "rev-vdW-DF2 search for a saddle and its ends in our DFT code, with the learned potential PET-MAD choosing the steps (99 atoms): 470 s on 16 vCPUs (AMD EPYC).", "rev-vdW-DF2 relaxation of a slab in our DFT code (90 atoms): 52 s on 16 vCPUs (Intel Xeon).", "rev-vdW-DF2 single point on a slab in our DFT code, with a search for lower electronic states, 3 runs (90 to 99 atoms): 31 to 283 s each on 16 vCPUs (AMD EPYC, Intel Xeon).", "r²SCAN+rVV10 single point on a slab in our DFT code, with a search for lower electronic states, 2 runs (90 to 99 atoms): 119 to 170 s each on 16 vCPUs (AMD EPYC).", "optB88-vdW single point on a slab in our DFT code, with a search for lower electronic states, 2 runs (90 to 99 atoms): 33 to 67 s each on 16 vCPUs (AMD EPYC, Intel Xeon).", "RPBE single point on a slab in our DFT code, with a search for lower electronic states, 2 runs (90 to 99 atoms): 44 to 90 s each on 16 vCPUs (AMD EPYC, Intel Xeon).", "searches for saddles and their ends with a learned potential, and not DFT (99 atoms): 26 s on one shared H100.", "rev-vdW-DF2 force constants of an adsorbate by finite differences in our DFT code, 2 runs (99 atoms): 453 to 464 s each on 16 vCPUs (AMD EPYC)."]}